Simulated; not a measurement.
{"formula": "AgMg2GaS4", "space_group": "I-42m", "property": "band gap under pressure", "method": {"name": "r²SCAN, from cells of slightly less and more volume with the shape and atoms relaxed, at 0 K", "program": "dft", "known_error": "In our tests of r²SCAN on nine mostly stiff crystals without moments, the gap's dE/d ln V was on average 1.0 eV from the measured one and its dE/dP 7 meV per GPa, though a soft crystal's error per GPa can be many times that."}, "notes": ["The remaining notes are on the crystal's structure and ground state.", "r²SCAN puts Cu's and Ag's filled d levels too high, so such a compound's gap is typically 0.6 to 1.1 eV too narrow, and can close."], "structure": {"cell": {"a": 5.737, "c": 10.746}, "sites": [["Ag", "2a", 0, 0, 0], ["Mg", "4d", 0, 0.5, 0.25], ["Ga", "2b", 0, 0, 0.5], ["S", "8i", 0.2286, 0.2286, 0.3763]], "relaxed_in": "r²SCAN", "starting_structure": "a calculated one from the Alexandria database"}, "values": {"gap_slope_with_pressure_meV_per_GPa": 62.7, "gap_slope_with_log_volume_eV": -3.96, "least_direct_gap_slope_with_log_volume_eV": -3.88, "hydrostatic_bulk_modulus_GPa": 63.2}, "ground_state": {"method": "r²SCAN", "program": "dft", "energy_above_hull_meV_per_atom": 12, "band_gap_eV": 2.62, "magnetic_order": "none"}, "notes_on_the_results": {"notes": ["With 2% less and more volume (steps of 0.02 in ln V), and the shape and atoms relaxed, the pressure changes by +1.32 and −1.21 GPa, which is a bulk modulus of 63.2 GPa. Each 1% of volume changes a by 0.29% and c by 0.42%.", "The r²SCAN gap changes by +80 meV when squeezed and by −79 meV when stretched, so dE/d ln V is −3.96 eV and dE/dP is 62.7 meV per GPa.", "The least direct gap changes by +78 meV when squeezed and by −77 meV when stretched, so its dE/d ln V is −3.88 eV and its dE/dP is 61.3 meV per GPa."]}, "run_times": {"this_property": ["r²SCAN relaxation in a fixed cell, 7 runs (8 atoms, 245 k-points): from 9 s (1 step) to 37 s (3 steps) on 4 vCPUs, summing to 2.1 min.", "r²SCAN single point with band energies, 3 runs (8 atoms, 75 k-points, bands at 39 k-points): 6 to 12 s each on 4 vCPUs, summing to 24 s.", "Together these used 9.9 vCPU-minutes."]}}